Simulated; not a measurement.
{"formula": "Fe2Se3S", "space_group": "Pm", "property": "Raman spectrum", "method": {"name": "harmonic modes at Γ, from force constants, Born charges and Raman tensors by perturbation theory in r²SCAN, with Placzek's formula for a powder's areas at 532 nm and 300 K, off resonance", "program": "The DFT code, with our own scripts for the modes, their symmetries and their areas", "known_error": "In our tests on 40 insulators, half of 110 measured Raman lines were met within 1.4%, and nine in ten within 7%; the line of largest area was the one that is measured strongest in 8 of 10 crystals (whose spectra we took from memory), and no efficiency was set against a measured one."}, "notes": ["Strongest means of largest area. Widths aren't calculated, and a narrow line may stand taller.", "Only a few kinds of bond are examined in naming a mode's motion, so it may also stretch others.", "Stability away from Γ wasn't calculated."], "caution": "Some of these results are doubtful; see the notes after them.", "structure": {"cell": {"a": 4.704, "b": 3.534, "c": 5.674, "beta": 91.01}, "sites": [["Fe", "1a", 0, 0, 0], ["Fe", "1b", 0.4848, 0.5, 0.4875], ["Se", "1a", 0.2013, 0, 0.6242], ["Se", "1a", 0.7759, 0, 0.3632], ["Se", "1b", 0.6998, 0.5, 0.869], ["S", "1b", 0.2789, 0.5, 0.1254]], "relaxed_in": "r²SCAN", "starting_structure": "a calculated one from the Open Quantum Materials Database"}, "values": {"lines_allowed_by_symmetry": 15, "strongest_line_cm-1": 208, "strongest_line_percent_of_area": 30, "strongest_line_efficiency_1e-9_per_cm_per_sr": 17000, "total_efficiency_1e-9_per_cm_per_sr": 57000, "lines": [{"frequency_cm-1": 158, "symmetry": "A″", "area_percent_of_strongest": 3, "kinetic_energy_and_motion": "Se 61%, Fe 38%"}, {"frequency_cm-1": 181, "symmetry": "A′", "area_percent_of_strongest": 57, "kinetic_energy_and_motion": "Se 89%"}, {"frequency_cm-1": 195, "symmetry": "A″", "area_percent_of_strongest": 1, "kinetic_energy_and_motion": "Se 100%"}, {"frequency_cm-1": 208, "symmetry": "A′", "area_percent_of_strongest": 100, "kinetic_energy_and_motion": "Se 82%"}, {"frequency_cm-1": 239, "symmetry": "A″", "area_percent_of_strongest": 3, "kinetic_energy_and_motion": "Se 42%, Fe 32%, S 27%; stretches Fe–Se"}, {"frequency_cm-1": 241, "symmetry": "A′", "area_percent_of_strongest": 54, "kinetic_energy_and_motion": "Se 86%"}, {"frequency_cm-1": 245, "symmetry": "A′", "area_percent_of_strongest": 19, "kinetic_energy_and_motion": "Se 70%, Fe 27%; stretches Fe–Se"}, {"frequency_cm-1": 259, "symmetry": "A′", "area_percent_of_strongest": 14, "kinetic_energy_and_motion": "Fe 53%, Se 44%"}, {"frequency_cm-1": 278, "symmetry": "A′", "area_percent_of_strongest": 7, "kinetic_energy_and_motion": "Fe 77%, Se 18%; stretches Fe–Se"}, {"frequency_cm-1": 288, "symmetry": "A′", "area_percent_of_strongest": 23, "kinetic_energy_and_motion": "Se 40%, Fe 37%, S 23%; stretches Fe–Se"}, {"frequency_cm-1": 294, "symmetry": "A″", "area_percent_of_strongest": 2, "kinetic_energy_and_motion": "S 39%, Fe 39%, Se 23%; stretches Fe–Se"}, {"frequency_cm-1": 295, "symmetry": "A′", "area_percent_of_strongest": 11, "kinetic_energy_and_motion": "Fe 50%, Se 31%, S 19%; stretches Fe–Se"}, {"frequency_cm-1": 342, "symmetry": "A″", "area_percent_of_strongest": 10, "kinetic_energy_and_motion": "Fe 62%, S 26%; stretches Fe–Se"}, {"frequency_cm-1": 342, "symmetry": "A′", "area_percent_of_strongest": 23, "kinetic_energy_and_motion": "Fe 47%, S 41%; stretches Fe–Se"}, {"frequency_cm-1": 368, "symmetry": "A′", "area_percent_of_strongest": 8, "kinetic_energy_and_motion": "S 72%, Fe 23%; stretches Fe–S"}], "optical_modes_by_where_symmetry_allows_them": {"Raman and infrared": "10A′ + 5A″"}, "mean_electronic_permittivity": 17.78}, "ground_state": {"method": "r²SCAN", "program": "dft", "energy_above_hull_meV_per_atom": 38, "magnetic_order": "none"}, "notes_on_the_results": {"notes": ["In the vibration at 208 cm⁻¹, with the largest move of an atom taken as 0.1 Å, the first-order changes of length include +0.01 to +0.02 Å for Fe–S (2.26 to 2.31 Å long, and changing most at 2.26), −0.10 to +0.01 Å for Fe–Se (2.33 to 2.37 Å long, and changing most at 2.37), +0.09 Å for Se–Se (2.47 Å long) and +0.13 Å for Se–S (2.48 Å long).", "For the three strongest lines, the sites with at least 15% of the kinetic energy are: Se1 (41%) and Se3 (40%) in the A′ line at 208 cm⁻¹; Se3 (52%) and Se2 (27%) in the A′ line at 181 cm⁻¹; Se2 (49%) and Se1 (22%) in the A′ line at 241 cm⁻¹. An element's sites are numbered in the structure's order.", "With a least direct gap of only 1.27 eV in r²SCAN, the Raman strengths are rough, and in our test a gap of 1.2 eV gave ZnO the wrong strongest line. They grow fast as a gap narrows, so any error in the gap shows in them, and a laser of 2.33 eV that is near the real gap, or above it, gives other strengths, by resonance.", "Polar modes are given at their transverse frequencies, with only the Raman area that is scattered within about 15 cm⁻¹ of those. Their longitudinal and oblique waves scatter at other frequencies, up to 395 cm⁻¹, and are left out of the lines, the total and the shares.", "The remaining notes are on the crystal's structure and ground state.", "At its size, the gap in r²SCAN is typically 20 to 40% too narrow, by our tests, and can be under half the real one."]}, "run_times": {"this_property": ["r²SCAN DFPT Γ-point phonons, permittivity and Born charges with their ground state (6 atoms, 240 k-points, further k-points of its own for the field's response): 32 s on 16 vCPUs (AMD EPYC).", "r²SCAN DFPT Raman tensors and χ⁽²⁾ with their ground state (6 atoms, 140 k-points, 378-point k-mesh for the density and further k-points of its own for the field's response): 2.5 min on 16 vCPUs (AMD EPYC).", "Together these used 49 vCPU-minutes."]}}